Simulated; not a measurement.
{"formula": "Sc4In3Al", "space_group": "P4/mmm", "property": "surface energy and work function", "of": {"face": "(1 0 4)", "termination": "Sc4In3Al, with Sc4In3Al at 2.55 Å beneath it as cut"}, "method": {"name": "r²SCAN on a slab", "program": "dft", "known_error": "In our r²SCAN tests on four faces of Fe and Ni, work functions were 0.25 to 1.0 eV too low, and Fe's mean surface energy matched measurement; other magnets' are untested."}, "notes": ["The slab was started in the crystal's magnetic order, and no other was tried at the face.", "The surface stress is rough: in our test on one face of a metal, it went from 0.8 to 1.9 N/m with the mesh and the thickness.", "The moments are sizes, for each element's outermost atoms, however deep those lie. Each is within a sphere whose radius is about 0.4 of its atom's shortest bond, so a change in that bond at the face changes the value by that alone.", "The slab is bare and stoichiometric. A learned potential (PET-OMat) chose its cut and starting positions, from which r²SCAN relaxed it. A reconstruction may have been missed, and no other thickness was tried.", "The remaining notes are on the crystal's structure and ground state.", "r²SCAN can give a metal moments that are too large, or that the real one lacks, and can choose the wrong order."], "caution": "The crystal's structure or ground state is in some doubt; see the notes after the results.", "values": {"surface_energy_J_per_m2": 1.15, "work_function_eV": 4.01, "tensile_surface_stress_averaged_over_directions_N_per_m": 1.3, "outer_atoms_move_out_from_slab_middle_A": {"Sc": {"least": -0.11, "greatest": 0.09}, "In": {"least": 0.11, "greatest": 0.21}, "Al": -0.23}, "moment_within_spheres_of_topmost_atoms_μB": {"Sc": 0.4}, "their_moment_within_spheres_in_the_crystal_μB": {"Sc": 0.34}}, "structure": {"cell": {"a": 3.157, "c": 17.278}, "sites": [["Sc", "2g", 0, 0, 0.128], ["Sc", "2g", 0, 0, 0.3845], ["In", "1c", 0.5, 0.5, 0], ["In", "2h", 0.5, 0.5, 0.2551], ["Al", "1d", 0.5, 0.5, 0.5]], "relaxed_in": "r²SCAN", "starting_structure": "a calculated one from the Alexandria database", "slab": {"atoms": 40, "thickness_A": 12.7, "surface_cell": {"a": 3.16, "b": 21.4, "gamma": 90.0}}}, "ground_state": {"method": "r²SCAN", "program": "dft", "energy_above_hull_meV_per_atom": 6, "magnetic_order": "antiferromagnetic", "kind_of_order_is_decided_in_this_method": false}, "notes_on_the_results": {"notes": ["The cut breaks 17.8 Sc–In (3.13 to 3.16 Å), 5.9 Sc–Al (2.99 Å), 5.9 Sc–Sc (3.16 Å), 4.4 In–In (3.16 Å) and 1.5 Al–Al (3.16 Å) bonds per nm², for the two new faces together.", "The remaining notes are on the crystal's structure and ground state.", "The magnetic order is undecided, since the lowest states are too close to rank with confidence."]}, "run_times": {"this_property": ["The learned potential PET-OMat, first guess at the structure, which DFT may not use (8 atoms): 11 s on 4 vCPUs (AMD EPYC).", "The learned potential PET-OMat, screening and relaxations of candidate slabs, 4 runs (at most 96 atoms): from 20 s (1 face) to 2.3 min (15 faces) on 16 vCPUs (AMD EPYC), summing to 3.6 min.", "r²SCAN relaxation in a fixed cell, 5 runs (spin-polarised, cell with vacuum): from 22 s (8 atoms, 144 k-points, 4 steps) to 7.6 min (32 atoms, 36 k-points, 5 steps) on 16 vCPUs, summing to 17 min.", "r²SCAN single point, 7 runs (spin-polarised): from 30 s (8 atoms, 1,296 k-points) to 9.5 min (32 atoms, 72 k-points, cell with vacuum) on 16 vCPUs, summing to 21 min.", "r²SCAN single point (8 atoms, 324 k-points, spin-polarised, cell with vacuum): 2.1 min on 4 vCPUs (Intel Xeon).", "Together these used 11 vCPU-hours.", "These runs were for 5 cuts of its faces together."]}}